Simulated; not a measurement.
{"formula": "CrB2", "space_group": "P6/mmm", "property": "a structure, formation energy and energy above competing phases from up to four learned potentials", "method": {"name": "a look by learned potentials, starting from the crystal as relaxed in r²SCAN", "program": "UPET 0.3.1; MACE 0.3.16; ASE 3.30", "run_in": "the learned potential PET-OMATPES", "as_run": ["Learned potentials relaxed the crystal again, with its symmetry kept, so the structure and all values here come from their relaxations and not from DFT's. They give no moments and no gap. This is PET-OMATPES's structure."], "in_general": "Up to four learned potentials, and not DFT, relax the crystal, its elements and its likeliest competing phases: PET-MAD 1.6 and PET-OMATPES, which learned r²SCAN, and PET-OMat and MACE-MPA-0, which learned PBE. The first that suits it gives the values. None has dispersion or tells magnetic orders apart. For nine in ten dense, nonmagnetic crystals, volume was within 1% of r²SCAN's, and energy above competing phases within 25 meV per atom. ASE relaxes each structure, and our own scripts compare their energies. A gas is taken as a solid, with a fixed correction to r²SCAN's gas in the potentials that learned that functional.", "caveats": ["In our tests against r²SCAN, PET-OMATPES's formation energies were typically 0.2 eV too low for each Cr (with a scatter of 0.15)."]}, "notes": ["potential | learned from | space group | volume (Å³ per atom) | formation energy (eV per atom) | height above the lowest mixture (meV per atom) | height above the formula's lowest other listed structure (meV per atom)", "In our tests against r²SCAN, PET-OMATPES's formation energies were typically 0.2 eV too low for each Cr (with a scatter of 0.15).", "Fixed settings of the potentials' relaxations of a crystal and its competing phases, unless a run says otherwise: BFGS moves the atoms and the cell together, in steps of up to 0.15 Å, until the forces are under 0.003 eV/Å or ten energies in a row lie within 0.04 meV per atom. It stops after 300 steps, or fewer in a cell of over 20 atoms, and has then settled only if its energy moved by under 2 meV per atom in the last fifth of those steps."], "structure": {"cell": {"a": 2.964, "c": 3.082}, "sites": [["Cr", "1a", 0, 0, 0], ["B", "2d", "1/3", "2/3", 0.5]], "relaxed_in": "r²SCAN", "starting_structure": "a measured one from the Crystallography Open Database"}, "values": {"volume_in_a_learned_potential_at_its_own_relaxed_structure_in_Å³_per_atom": 7.88, "formation_energy_in_a_learned_potential_at_its_own_relaxed_structures_in_eV_per_atom": -0.417, "energy_above_competing_phases_in_a_learned_potential_at_its_own_relaxed_structures_in_meV_per_atom": -1}, "notes_on_the_results": {"notes": ["Learned potentials relaxed the crystal again, with its symmetry kept, so the structure and all values here come from their relaxations and not from DFT's. They give no moments and no gap. This is PET-OMATPES's structure.", "Relaxed CrB₂: space group P6/mmm, 3 atoms in the primitive cell, 7.88 Å³ per atom, 5.17 g/cm³", "{\"group\": \"P6/mmm\", \"cell\": {\"a\": 2.977, \"c\": 3.08}, \"sites\": [[\"Cr\", \"1a\", 0, 0, 0], [\"B\", \"2d\", \"1/3\", \"2/3\", 0.5]]}", "Neighbours: Cr has 12 B at 2.31 Å and 8 Cr (6 at 2.98 and 2 at 3.08 Å). B has 3 B at 1.72 Å and 6 Cr at 2.31 Å.", "PET-OMATPES | r²SCAN | P6/mmm | 7.88 | −0.417 | −1 | 0", "PET-OMat | PBE | P6/mmm | 7.56 | −0.342 | 53 | 67", "MACE-MPA-0 | PBE | P6/mmm | 7.52 | −0.353 | 72 | 50", "Each potential's energies are on its own scale. It relaxed the elements too, and the listed phases that were likeliest to compete: 7 compounds of other formulas and 2 other structures of this formula. In PET-OMATPES the energy above these competing phases is −1 meV per atom, which is the height above the mixture. The crystal lies within 5 meV per atom of the lowest other listed structure in that potential, which counts as a tie.", "PET-MAD is left out, since it learned from calculations without spin. Given the above, the following numbers count as no result, and can be far off. PET-MAD gave a volume of 7.42 Å³ per atom, a formation energy of −0.321 eV per atom, a height of 117 meV per atom above the lowest mixture and a height of 100 meV per atom above the formula's lowest other listed structure.", "In PET-OMATPES, MACE-MPA-0 and PET-MAD, the lowest mixture is 56% CrB₄ (from the Materials Project, space group Pnnm) and 44% CrB (from the Materials Project, space group Cmcm), by atoms. In PET-OMat, it is 56% CrB₄ (from the Materials Project, space group Pnnm) and 44% CrB (from the Materials Project, space group I4_1/amd), by atoms. In each potential, the formula's lowest other listed structure is CrB₂ (structure by analogy, space group R-3m).", "Relaxing the crystal took 9 steps in PET-OMATPES (from PET-OMat's result), 8 steps in PET-OMat and 7 steps in MACE-MPA-0."]}, "run_times": {"this_calculation": ["The learned potentials MACE-MPA-0, PET-MAD, PET-OMat and PET-OMATPES, relaxation in each, 14 runs: from 17 s (3 atoms) to 28 s (12 atoms) on 4 vCPUs, summing to 5.4 min."]}}